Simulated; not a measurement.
{"formula": "Y3OsO7", "space_group": "C222_1", "property": "electric field gradients and quadrupole couplings", "method": {"name": "r²SCAN", "program": "dft", "known_error": "These runs use the DFT code's usual PAW data, as the ground state did."}, "notes": ["The gradients are for atoms at rest. Vzz is the tensor's principal value of largest size. A coupling is the size of eQVzz/h, for the isotope's tabulated quadrupole moment Q (Stone, IAEA, INDC(NDS)-0833, 2021). A site's number counts its element's sites in the structure's order.", "Spin–orbit coupling is left out, which can move the gradients at and beside Os. In our tests it moved some heavy elements' by next to nothing, and Bi's in Bi₂Se₃ by over half.", "We haven't compared a gradient at Os with measurement, so the known error doesn't cover it.", "The gradients are those of the magnetic state, whose order, uneven filling of the orbitals or slight distortion can give a site a gradient or an asymmetry that the structure's symmetry forbids. Where it makes a site's atoms differ, the largest is given. An NQR line leaves out the hyperfine field of that order, which would split it.", "The gradient at Os depends on how its open d shell is filled, which spin–orbit coupling, left out here, can change. In our tests on four salts of Fe with nearly degenerate d orbitals, the splittings were mostly 1.6 to 3 times too large.", "The remaining notes are on the crystal's structure and ground state.", "With spin–orbit coupling a gap in r²SCAN is usually too narrow, so it needn't be nearer the real one than the gap without.", "The magnetic orders were compared without spin–orbit coupling, which is strong on Os, and can change which is lowest.", "r²SCAN can choose the wrong magnetic order, or give one to a crystal that really has none."], "caution": "Some of these results are doubtful; see the notes after them.", "values": {"sites": {"Y1": {"Vzz_1e21_V_per_m2": 11.7, "asymmetry": 0.95}, "Y2": {"Vzz_1e21_V_per_m2": -8.71, "asymmetry": 0.97}, "Os": {"Vzz_1e21_V_per_m2": 21.9, "asymmetry": 0.52, "Vzz_axis": "at 77° to its shortest bond (to O)", "isotope": "189Os", "quadrupole_coupling_size_MHz": 455, "highest_NQR_line_MHz": 237}, "O1": {"Vzz_1e21_V_per_m2": 0.57, "asymmetry": 0.8, "isotope": "17O", "quadrupole_coupling_size_MHz": 0.356, "highest_NQR_line_MHz": 0.097}, "O2": {"Vzz_1e21_V_per_m2": 7.75, "asymmetry": 0.6, "isotope": "17O", "quadrupole_coupling_size_MHz": 4.8, "highest_NQR_line_MHz": 1.36}, "O3": {"Vzz_1e21_V_per_m2": -2.49, "asymmetry": 0.65, "isotope": "17O", "quadrupole_coupling_size_MHz": 1.54, "highest_NQR_line_MHz": 0.432}, "O4": {"Vzz_1e21_V_per_m2": 5.37, "asymmetry": 0.21, "isotope": "17O", "quadrupole_coupling_size_MHz": 3.33, "highest_NQR_line_MHz": 0.989}, "O5": {"Vzz_1e21_V_per_m2": 5.33, "asymmetry": 0.2, "isotope": "17O", "quadrupole_coupling_size_MHz": 3.3, "highest_NQR_line_MHz": 0.981}}}, "structure": {"cell": {"a": 7.416, "b": 10.441, "c": 7.374}, "sites": [["Y", "4a", 0.004, 0, 0], ["Y", "8c", 0.2339, 0.2665, 0.7508], ["Os", "4a", 0.4999, 0, 0], ["O", "4b", 0, 0.1306, 0.25], ["O", "4b", 0, 0.5655, 0.25], ["O", "4b", 0, 0.8623, 0.25], ["O", "8c", 0.195, 0.3762, 0.0291], ["O", "8c", 0.1974, 0.3767, 0.4723]], "relaxed_in": "r²SCAN", "starting_structure": "a calculated one from the Alexandria database"}, "ground_state": {"method": "r²SCAN", "program": "dft", "energy_above_hull_meV_per_atom": 0, "magnetic_order": "antiferromagnetic"}, "notes_on_the_results": {"notes": ["By Löwdin's projections in the DFT code, Os's d orbitals hold 5.67 electrons, and dxy + dx²−y² − (dxz + dyz)/2 − dz² is −0.02, with z along the axis of Vzz. These counts move charge from anions to cations, so they compare only between sites with like neighbours, and to about 0.03 electron. A positive imbalance makes Vzz more positive, but uneven p orbitals, which aren't counted, often outweigh it.", "Where the asymmetry is near 1, Vzz's sign and axis say little.", "The remaining notes are on the crystal's structure and ground state.", "The crystal's structure is within 0.1 Å of space group Cmcm.", "Without a U, the gap in r²SCAN of a compound with moments on an open d shell can be several times too narrow."]}, "run_times": {"this_property": ["r²SCAN single point with electric field gradients (22 atoms, 128 k-points, spin-polarised): 3.5 min on 4 vCPUs (Intel Xeon).", "r²SCAN single point (22 atoms, 128 k-points, spin-polarised): 89 s on 16 vCPUs (Intel Xeon).", "Together these used 38 vCPU-minutes."]}}